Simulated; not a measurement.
{"property": "core-level binding energies and their shifts (XPS)", "surface": "Si(111), with one H on each top Si atom", "species": "What this step leaves on the surface.", "step": "Ligand exchange on a hydrogen-ended face, on Si(111), with one H on each top Si atom: HfCl₄ binds at Si–H and loses Cl as HCl", "equation": "Si–H* + HfCl₄ → Si–HfCl₃* + HCl", "notation": "A star marks what is bound to the surface.", "molecules": ["HfCl₄, hafnium tetrachloride", "HCl, hydrogen chloride"], "structure_from": "r²SCAN+rVV10 in our DFT code relaxed it, after a search with a learned potential. In that functional the step's energy is +1.50 eV, where a negative one is downhill. That doesn't show that the step occurs, and the product may have lower forms.", "series": ["Core levels after a step on several surfaces: HfCl₄ binds at X–H and loses Cl as HCl, changing the surface", "Core levels after a step on Si(111), with one H on each top Si atom: MCl₄ binds at Si–H and loses Cl as HCl, changing the central atom M", "Core levels after a step on Si(111), with one H on each top Si atom: HfL₄ binds at Si–H and loses L as HL, changing the ligand L"], "slab": "The slab was cut from the bulk crystal, with 3 bilayers and an H-capped back. The lowest bilayer and its H are held. Here its cell has 54 Si, 17 H, Hf and 3 Cl in all, on 1.15 nm², which makes 0.87 of the added species per nm².", "definition": "A binding energy is the energy that takes one electron out of that atom's core shell, with the other electrons relaxed and the nuclei held, as in the main line of an X-ray photoelectron spectrum (XPS). It counts from the clean face's vacuum level, with the substrate's own lines held where they are on the clean face, as spectra are aligned in practice. A measured spectrum counts from the sample's Fermi level, and so lies several eV lower, so it's the distances between the lines here, the substrate's included, that compare with one. A shift is this line less the other, so that a positive one is a higher binding energy. Its initial-state part is the change in the depth of the shell's Kohn–Sham level without a hole, and its final-state part is the rest, which is negative where the hole is better screened. Satellites, multiplets and vibrations are left out.", "method": "Plane-wave PAW DFT in VASP 6.6.1, in r²SCAN, HSE06 and PBEsol, all on that one structure, with a cutoff of 450 eV, real-space projectors, Gaussian smearing of 0.05 eV, a shifted 2×2 mesh, and the Coulomb kernel cut off across the vacuum. The PAW files are Si_GW, H, Hf_sv_GW and Cl_GW. Each energy is the difference of two self-consistent total energies, with and without the hole (ΔSCF). The hole is spherical and has no spin, and the rest of the core is frozen. The runs have no spin. The electron leaves the slab. Our own classical correction turns the thin slab, with a hole in every cell, into a thick solid with one hole. It treats the hole as a charge in a layered dielectric (after Komsa and Pasquarello, Phys. Rev. Lett. 110, 095505, 2013), whose permittivity is the slab's own answer to a field in r²SCAN. With a hole the bands' fillings are held, with few or no empty bands, so VASP's warnings of too few bands and of their order are expected. The energy is minimised until a step gains under 3 meV, or for at most 16 steps (twice, if those still gain over 30), in PBEsol from the ground state's orbitals, and then in each other functional from the last one's. That aims at the state which grows out of the ground state, though where the hole pulls an empty level down, electrons can drift into it. HSE06 took one point of that mesh, plus r²SCAN's change from there to the whole mesh. Charges are Bader's, from critic2, and count the hole's own. They're only a rough guide to a shift, since a hole makes its atom's basin swell, and the border between two atoms of one element moves easily. So a species' gain of Bader electrons overstates what the hole draws from the slab, most of all where its atom is bonded to the surface. A bond here is a distance within about 0.4 Å of the sum of two covalent radii.", "scale": "The calculation gives only differences, so each functional is made to match one measured line of each element, which no shift depends on: Hf 4f7/2 at 14.2 eV from the Fermi level in hafnium (as given by the X-Ray Data Booklet), with HSE06 made to match r²SCAN on HfCl4 gas instead; Cl 2p3/2 at 207.39 eV in HCl gas (as given by Beach, 1985); Si 2p3/2 at 107.1 eV in SiH4 gas (our estimate from the 107.3 eV that Ozaki et al., 2016 give for Si 2p, which we take for the doublet's centre). ", "known_errors": "Our lab check was on bare and ended faces of Si, Ge, diamond and SiC, small organic molecules on Si and Ge, and bare III–V faces. r²SCAN missed 31 measured shifts between two lines of one element in one sample by 0.12 eV on average, or 25% of their mean size (HSE06 by 0.12 eV and PBEsol by 0.14 eV), and by 0.6 at most, and had the right sign in 24 of the 25 of 0.2 eV or more. It missed 6 distances between lines of unlike elements by 0.17 eV on average, or 0.06% (HSE06 by 0.16 eV and PBEsol by 0.24 eV), and by 0.3 at most. In a change of those from one species or surface to another it missed by 0.23 eV, or 25% of the changes' mean size. That met our own marks. It had no case like this one, with such a species on this sort of substrate, so these values' errors may be larger. A transition metal's own line in a compound is less sure: r²SCAN missed 6 measured shifts of Ti, Cr, Fe and Co between gases by 0.45 eV on average, or 18% (HSE06 by 0.30 eV). The scale of Hf is set in a metallic crystal, and carries over to other materials less well. On such scales r²SCAN's binding energies of gases were off from measurements by -0.1 to +0.1 eV for Sn, -1.2 to -0.3 eV for Ti, -1.1 to -0.3 eV for Cr, +0.3 to +0.4 eV for Fe and +0.2 to +0.9 eV for Co (at most 0.3%), and no other element was tested. A distance between such a line and another element's has that error too, and shifts between like compounds should be surer. On the molecules by which we chose the PAW files, r²SCAN's shifts differed on average from those of all-electron PySCF, whose whole core relaxes, by 0.04 eV for Hf (2%; 3 molecules; 0.25 eV in the final-state part alone), 0.09 eV for Cl (3%; 7 molecules; 0.03 eV in the final-state part alone) and 0.18 eV for Si (7%; 6 molecules; 0.11 eV in the final-state part alone). In tests on a few insulators and semiconductors, a line moved by 0.03 eV on average and 0.16 at most with the holes twice as far apart, at the same coverage (21 holes, in PBEsol); by 0.03 eV on average and 0.10 at most with a thicker slab (9 holes, in PBEsol); by 0.01 eV on average and 0.08 at most with a finer k-mesh (15 holes, in PBEsol); by 0.03 eV on average and 0.13 at most with a cutoff of 600 eV and exact projectors (9 holes, in r²SCAN). No shift of a surface species from a free molecule was checked against measurements, and such a one also has the error of the face's vacuum level. The lines are for this coverage, and include the field of the species in the other cells. In three PBEsol tests outside metals, a quarter of the coverage moved a line by 0.14 to 0.37 eV, or 14 to 27% of the species' change to the vacuum level. A line also depends on its structure: bonds 0.02 Å shorter moved one molecule's Hf 4f by 0.22 eV.", "substrate": {"about": "Its own lines are of a hole on one atom near the clean slab's middle, which is only 4 Å under its outermost atoms, moved by their initial-state shifts to the mean of that element's atoms there.", "binding_energy_eV": {"Si 2p3/2": {"r²SCAN": 103.99, "HSE06": 104.06, "PBEsol": 104.13}}, "electronic_permittivity_in_the_slab's_middle_in_r²SCAN": 10.9, "change_of_the_vacuum_level_from_the_clean_face's_in_r²SCAN_eV": 0.02}, "lines": [{"line": "Hf 4f7/2", "atom": "Hf1", "which_is": "Hf in Cl3Hf, bonded to 3 Cl, and to Si of the surface", "atoms_like_it_with_itself": 1, "bond_lengths_ang": {"Cl": [2.3, 2.3, 2.3], "surface Si": [2.69]}, "height_over_the_clean_face's_outermost_heavy_atom_ang": 2.8, "doubt": "Its energy was slow to settle, probably as electrons drifted into a level that the hole pulls down. So every functional's value may include some or all of that transfer, and a measured line may be split, or lie higher. ", "binding_energy_eV": {"r²SCAN": 21.78, "HSE06": 21.8, "PBEsol": 21.45}, "shifts": [{"from": "free HfCl4's Hf bonded to 4 Cl", "eV": {"r²SCAN": -2.49, "HSE06": -2.47, "PBEsol": -2.44}, "initial-state_part_in_r²SCAN_eV": -0.29, "final-state_part_in_r²SCAN_eV": -2.2}], "in_r²SCAN": {"bader_charge_without_and_with_the_hole_e": [2.1, 1.82], "species'_gain_of_bader_electrons_with_the_hole": 0.74, "correction_for_the_hole's_images_already_included_eV": 2.72}}, {"line": "Cl 2p3/2", "atom": "Cl2", "which_is": "Cl in Cl3Hf, bonded to Hf", "atoms_like_it_with_itself": 3, "bond_lengths_ang": {"Hf": [2.3]}, "height_over_the_clean_face's_outermost_heavy_atom_ang": 3.4, "binding_energy_eV": {"r²SCAN": 204.53, "HSE06": 204.55, "PBEsol": 204.52}, "shifts": [{"from": "free HfCl4's Cl bonded to Hf", "eV": {"r²SCAN": -1.6, "HSE06": -1.6, "PBEsol": -1.62}, "initial-state_part_in_r²SCAN_eV": -0.03, "final-state_part_in_r²SCAN_eV": -1.57}], "in_r²SCAN": {"bader_charge_without_and_with_the_hole_e": [-0.58, 0.1], "species'_gain_of_bader_electrons_with_the_hole": 0.31, "correction_for_the_hole's_images_already_included_eV": 2.97}}, {"line": "Si 2p3/2", "atom": "Si3", "which_is": "surface Si bonded to 3 Si, and to Hf of the species", "atoms_like_it_with_itself": 1, "bond_lengths_ang": {"Si": [2.36, 2.36, 2.36], "species Hf": [2.69]}, "height_over_the_clean_face's_outermost_heavy_atom_ang": 0.1, "binding_energy_eV": {"r²SCAN": 103.75, "HSE06": 103.86, "PBEsol": 103.92}, "shifts": [{"from": "the substrate's own line", "eV": {"r²SCAN": -0.24, "HSE06": -0.21, "PBEsol": -0.2}, "initial-state_part_in_r²SCAN_eV": -0.28, "final-state_part_in_r²SCAN_eV": 0.04}], "in_r²SCAN": {"bader_charge_without_and_with_the_hole_e": [-0.24, -1.49], "correction_for_the_hole's_images_already_included_eV": 2.51}}], "agreement_of_the_functionals": {"shifts_whose_sign_they_agree_on": 3, "shifts_whose_sign_they_disagree_on": 0, "their_mean_span": "0.04 eV, or 3% of the shifts' mean size"}, "clean_face's_top_atoms'_binding_energies_in_r²SCAN_eV": ["Si bonded to H and 3 Si, 0.0 Å deep: 104.18", "Si bonded to 4 Si, 0.8 Å deep: 104.00"], "structure": {"about": "In Å, with z along the outward normal. The atoms with lines are numbered, and the rest of the species and the slab's nearest atoms follow.", "cell_ang": [[11.531, 0.0, 0.0], [-5.766, 9.986, 0.0], [0.0, 0.0, 22.0]], "atoms": ["Hf1 0.00 0.00 0.00", "Cl2 -1.89 -1.11 0.68", "Si3 0.00 0.00 -2.69", "Cl -0.02 2.20 0.67", "Cl 1.91 -1.08 0.68", "Si -1.92 1.11 -3.52", "Si 0.00 -2.21 -3.52", "Si 1.91 1.11 -3.52", "H -1.93 -3.39 -1.29", "H -1.98 3.37 -1.29", "H 3.90 0.04 -1.29", "H -3.90 0.03 -1.29", "H 1.98 3.36 -1.29", "H 1.92 -3.39 -1.29"]}, "run_times": ["the ground state of a slab in VASP, in PBEsol and then r²SCAN, with its answer to a field (75 atoms): 443 s on 16 vCPUs (AMD EPYC).", "the ground state of a slab in VASP, in PBEsol and then r²SCAN and then HSE06 (75 atoms): 841 s on 16 vCPUs (AMD EPYC).", "a core hole of a slab in VASP, in PBEsol and then r²SCAN, 3 runs (75 atoms): 272 to 362 s each on 16 vCPUs (AMD EPYC).", "a core hole of a slab in VASP, in PBEsol and then r²SCAN and then HSE06, 3 runs (75 atoms): 395 to 564 s each on 16 vCPUs (AMD EPYC, Intel Xeon)."]}